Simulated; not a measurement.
{"formula": "Ba4Mn3PuO12", "space_group": "C2/m", "property": "refractive index and optical absorption", "method": {"name": "r²SCAN+U by independent particles, moved to HSE06's gap, without excitons, local fields, phonons or spin–orbit coupling", "program": "dft", "known_error": "We have no test on magnets, and in our tests on 54 other crystals with direct gaps over 1.2 eV, it missed the refractive index measured below the gap by 3% on average."}, "notes": ["Spin–orbit coupling, which is left out, splits a partly filled f shell, and may change the gap and this spectrum markedly.", "The onsets share the error of HSE06's gap. We have no test on such magnets, and in our tests on four magnetic dioxides of actinides HSE06 missed the measured gap by 0.3 eV on average.", "The remaining notes are on the crystal's structure and ground state.", "A partly filled 5f shell has several states in r²SCAN, and a calculation can end in one that is up to 0.1 eV per atom above the lowest, with another gap and another ranking of the magnetic orders. An order of the 5f electrons can distort a crystal far more here than it really does: in our tests it strained a cubic one by 3.5%.", "r²SCAN puts the filled 5f levels of plutonium too high and the empty ones too low, so the real gap may be much wider than r²SCAN's, as it was by 1.5 to 2 eV in our tests of three dioxides.", "With spin–orbit coupling a gap in r²SCAN+U is usually too narrow, so it needn't be nearer the real one than the gap without.", "r²SCAN+U can choose the wrong magnetic order, or give one to a crystal that really has none."], "caution": "Some of these results are doubtful; see the notes after them.", "structure": {"cell": {"a": 10.071, "b": 5.808, "c": 10.164, "beta": 110.05}, "sites": [["Ba", "4i", 0.2222, 0, 0.6549], ["Ba", "4i", 0.3678, 0, 0.1051], ["Mn", "2a", 0, 0, 0], ["Mn", "4i", 0.0832, 0, 0.2623], ["Pu", "2d", 0, 0.5, 0.5], ["O", "4i", 0.107, 0, 0.8781], ["O", "4i", 0.2718, 0, 0.379], ["O", "8j", 0.0318, 0.238, 0.3613], ["O", "8j", 0.1148, 0.2193, 0.1285]], "relaxed_in": "r²SCAN+U (U = 1.7 eV on Mn)", "starting_structure": "a guess, made by putting other elements into another crystal's structure, and relaxing or resizing it with learned potentials"}, "values": {"refractive_index_at_long_wavelengths": 2.26, "electronic_permittivity": 5.13, "refractive_index_at_589_nm": 2.41, "refractive_index_at_589_nm_by_polarisation": {"nearly perpendicular to the bc plane": 2.25, "along b": 2.46, "at 6° from c": 2.52}, "birefringence_at_long_wavelengths": 0.173, "birefringence_at_589_nm": 0.27, "abbe_number": 8.2, "onset_of_direct_absorption_at_1_per_μm_eV": 2.89, "onset_above_band_gap_eV": 0.12, "onset_of_direct_absorption_at_10_per_μm_eV": 3.02, "direct_absorption_at_589_nm_per_μm": 0, "efficiency_of_an_ideal_solar_cell_0.5_μm_thick_by_direct_absorption_percent": 6.1}, "ground_state": {"method": "r²SCAN+U", "program": "dft", "energy_above_hull_meV_per_atom": 0, "magnetic_order": "antiferromagnetic"}, "notes_on_the_results": {"notes": ["Every transition is moved up by 1.62 eV, which makes the least direct gap 2.78 eV, as in HSE06. That is also its band gap, to within 0.02 eV.", "The transition across r²SCAN+U's least direct gap is forbidden or nearly so: its Kane energy 2|p|²/m is under 0.01 eV. No transition at that point up to 3.0 eV higher has a mean Kane energy of 1 eV.", "Some polarisation reaches 1 per μm at 2.83 eV, and at 3.27 eV all of them do, a spread of 0.44 eV. The first polarisation lies at 16° from c and the last at 37° from a, 89° apart.", "Up to 10 eV, the mean ε₂, smoothed by 0.1 eV, has peaks of 5.9 at 3.3 eV, 6.2 at 6.8 eV and 4.0 at 8.7 eV.", "Sunlight (AM1.5G) offers 3.4 mA/cm² above the band gap of 2.77 eV, of which a film 500 nm thick on a mirror, with no reflection at its front, absorbs 2.7. With only the radiative loss of a perfect absorber with that gap, a film's efficiency would be 6.1%. That is as uncertain as the absorption near the edge.", "The shift exceeds the gap that it corrects, so the strength of the absorption near the edge is uncertain. Where that absorption is strong, the index is uncertain too, even at long wavelengths. In a magnet one shift for all transitions is crude, and those within an ion's own shell, which colour many such crystals, are missing. With Pu, spin–orbit coupling could lower the edge by anything from almost nothing to about 1.2 eV, and no value from this spectrum is corrected for that. If p, d or f levels of Pu form a band edge, spin–orbit coupling mixes them, which can brighten a weak or forbidden transition, though not one that parity forbids, and can shrink the spread between polarisations. r²SCAN+U misplaces the f levels of Pu, so the transitions from or to them are unreliable.", "The remaining notes are on the crystal's structure and ground state.", "The crystal's relaxation began in space group R-3m with 20 atoms in the primitive cell, and didn't keep that symmetry.", "The ground state's moments on plutonium are the spins alone, without the orbital moments that spin–orbit coupling brings. The real moments on plutonium, and their order, may be quite different, or they may vanish.", "The ground state's band edges weren't searched for again with spin–orbit coupling, so its gap with that may be too wide."]}, "run_times": {"this_property": ["HSE06 single point with band energies, 2 runs (40 atoms, 12 k-points, bands at 4 k-points, spin-polarised): 17 to 21 min each on 32 vCPUs (Intel Xeon).", "PBEsol+U single point, 2 runs (40 atoms, 9 k-points, spin-polarised): 56 s to 2.0 min each on 4 vCPUs (Intel Xeon).", "PBEsol+U search for the lowest filling of the orbitals (40 atoms, 9 k-points, spin-polarised, light settings): 10 min on 4 vCPUs (Intel Xeon).", "r²SCAN+U single point with independent-particle optics, 2 runs (40 atoms, 80 k-points, spin-polarised): 4.5 min (1 k-point for the optics, 145 empty bands) and 93 min (213 empty bands, k·p interpolation between the k-points) on 16 vCPUs (Intel Xeon).", "Together these used 47 vCPU-hours."]}}